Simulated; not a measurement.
{"formula": "Sc2PdPt", "space_group": "Fm-3m", "property": "Bader charges", "method": {"name": "r²SCAN, with Bader's analysis of the density", "program": "our DFT code", "known_error": "In our tests on over 100 crystals, our DFT code's and VASP's mean charges of an element differed by 0.01 e in the median, and by about 0.3 e at most, in perchlorates, where our DFT code's match a calculation with all the electrons."}, "notes": ["A Bader charge is not an oxidation state: in a salt it's usually smaller, and in an alloy it also counts how the atoms share the space.", "Our own script averages the atoms' charges, and gives any maximum of the density on a bond between two like atoms of a non-metal or metalloid to those atoms.", "Electrons between the atoms, as in an electride, count as an atom's unless the density has a maximum there.", "The values leave out spin–orbit coupling."], "structure": {"cell": {"a": 6.572}, "sites": [["Sc", "8c", 0.25, 0.25, 0.25], ["Pd", "4a", 0, 0, 0], ["Pt", "4b", 0.5, 0.5, 0.5]], "relaxed_in": "r²SCAN", "starting_structure": "a calculated one from the Open Quantum Materials Database"}, "values": {"mean_charges_e": {"Sc": 1.64, "Pd": -1.3, "Pt": -1.99}, "mean_basin_volumes_Å3": {"Sc": 10.4, "Pd": 22.8, "Pt": 27.3}}, "ground_state": {"method": "r²SCAN", "program": "our DFT code", "energy_above_hull_meV_per_atom": 0, "magnetic_order": "none"}, "run_times": {"this_property": ["Our DFT code, r²SCAN single point with Bader charges (4 atoms, 14×14×14 k-mesh): 8 s on 4 vCPUs (AMD EPYC)."]}}